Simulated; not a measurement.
{"series": "Ag adatoms at steps of Ir", "what_changes": "the step", "about": "These values are gathered from the members' own records, and the series may have further members that aren't given here. A pair of members is compared in the methods that have both. The methods disagree on it if two put it in opposite orders, each by more than any stated margin, and it's otherwise too close to tell if one is within that margin. Signs are counted likewise. A percentage is null where the mean size is within the margin. Agreement between methods doesn't show that they're right.", "quantities": [{"quantity": "barrier for hopping along the step's foot, in eV", "methods_and_checks": ["Plane-wave PAW in the DFT code. Sites and paths were searched on a learned potential that was corrected to each member's first method, and were converged in every semilocal one, while any hybrid's values are single points. The steps lie only four to six rows apart, and wider terraces weren't tried. That, the slab's thinness and its k-mesh can each move a small value by a large part of itself. A barrier for hopping is the highest saddle on the lowest route that was found from the adatom's lowest site to a copy of it, less that site's energy. Against 5 measured barriers along steps, r²SCAN+rVV10's median error is 35% (0.27 eV), and against 10 measured Ehrlich–Schwoebel barriers it is 0.15 eV (120% of their mean size), with 0.68 eV the worst. PBEsol's are 39% and 136%, and RPBE's 30% and 98%. Always guessing the median measured value would err by 18% and 0.05 eV (44%), so both miss our marks. It was noticed afterwards that one measured descent probably counts from a trap at the step's brink. Counted so, r²SCAN+rVV10's median error falls to 0.10 eV (85%), which still misses. Real steps have kinks, at which descent can be easier."], "members": [{"member": "a B step (with a triangular microfacet) of Ir(111)", "note": "Its own record lists a doubt.", "r²SCAN+rVV10": 0.413, "PBEsol": 0.462, "RPBE": 0.315}, {"member": "a close-packed step of Ir(100)", "r²SCAN+rVV10": 0.333, "PBEsol": 0.365, "RPBE": 0.25}, {"member": "an A step (with a square microfacet) of Ir(111)", "r²SCAN+rVV10": 0.375, "PBEsol": 0.417, "RPBE": 0.301}], "agreement": {"margin": 0.02, "all methods": {"on_each_member's_sign": {"agree": 3, "disagree": 0}, "on_each_pair's_order": {"agree": 2, "disagree": 0, "too_close_to_tell": 1}}, "PBEsol against r²SCAN+rVV10": {"on_each_member's_sign": {"agree": 3, "disagree": 0}, "on_each_pair's_order": {"agree": 3, "disagree": 0}, "mean_difference": 0.041, "mean_absolute_difference_as_percent_of_the_mean_size": 11.0, "mean_absolute_difference_in_changes_between_members_as_percent_of_their_mean_size": 21.3}, "RPBE against r²SCAN+rVV10": {"on_each_member's_sign": {"agree": 3, "disagree": 0}, "on_each_pair's_order": {"agree": 2, "disagree": 0, "too_close_to_tell": 1}, "mean_difference": -0.085, "mean_absolute_difference_as_percent_of_the_mean_size": 22.7, "mean_absolute_difference_in_changes_between_members_as_percent_of_their_mean_size": 30.0}}}, {"quantity": "Ehrlich–Schwoebel barrier, by a hop, in eV", "methods_and_checks": ["Plane-wave PAW in the DFT code. Sites and paths were searched on a learned potential that was corrected to each member's first method, and were converged in every semilocal one, while any hybrid's values are single points. The steps lie only four to six rows apart, and wider terraces weren't tried. That, the slab's thinness and its k-mesh can each move a small value by a large part of itself. An Ehrlich–Schwoebel barrier is the descent's saddle less that of the terrace's hop. Against 5 measured barriers along steps, r²SCAN+rVV10's median error is 35% (0.27 eV), and against 10 measured Ehrlich–Schwoebel barriers it is 0.15 eV (120% of their mean size), with 0.68 eV the worst. PBEsol's are 39% and 136%, and RPBE's 30% and 98%. Always guessing the median measured value would err by 18% and 0.05 eV (44%), so both miss our marks. It was noticed afterwards that one measured descent probably counts from a trap at the step's brink. Counted so, r²SCAN+rVV10's median error falls to 0.10 eV (85%), which still misses. Real steps have kinks, at which descent can be easier."], "members": [{"member": "a B step (with a triangular microfacet) of Ir(111)", "note": "Its own record lists a doubt.", "r²SCAN+rVV10": 0.258, "PBEsol": 0.19, "RPBE": 0.125}, {"member": "a close-packed step of Ir(100)", "r²SCAN+rVV10": 0.23, "PBEsol": 0.173, "RPBE": 0.117}, {"member": "an A step (with a square microfacet) of Ir(111)", "r²SCAN+rVV10": 0.096, "PBEsol": 0.038, "RPBE": -0.026}], "agreement": {"margin": 0.02, "all methods": {"on_each_member's_sign": {"agree": 2, "disagree": 1}, "on_each_pair's_order": {"agree": 2, "disagree": 0, "too_close_to_tell": 1}}, "PBEsol against r²SCAN+rVV10": {"on_each_member's_sign": {"agree": 3, "disagree": 0}, "on_each_pair's_order": {"agree": 2, "disagree": 0, "too_close_to_tell": 1}, "mean_difference": -0.061, "mean_absolute_difference_as_percent_of_the_mean_size": 31.3, "mean_absolute_difference_in_changes_between_members_as_percent_of_their_mean_size": 6.8}, "RPBE against r²SCAN+rVV10": {"on_each_member's_sign": {"agree": 2, "disagree": 1}, "on_each_pair's_order": {"agree": 2, "disagree": 0, "too_close_to_tell": 1}, "mean_difference": -0.123, "mean_absolute_difference_as_percent_of_the_mean_size": 63.0, "mean_absolute_difference_in_changes_between_members_as_percent_of_their_mean_size": 12.3}}}, {"quantity": "energy at the step's foot, from the terrace, in eV", "methods_and_checks": ["Plane-wave PAW in the DFT code. Sites and paths were searched on a learned potential that was corrected to each member's first method, and were converged in every semilocal one, while any hybrid's values are single points. The steps lie only four to six rows apart, and wider terraces weren't tried. That, the slab's thinness and its k-mesh can each move a small value by a large part of itself. It is negative where the step's foot binds the adatom more strongly than the terrace does. It wasn't checked against measurements."], "members": [{"member": "a B step (with a triangular microfacet) of Ir(111)", "note": "Its own record lists a doubt.", "r²SCAN+rVV10": -0.547, "PBEsol": -0.571, "RPBE": -0.332}, {"member": "a close-packed step of Ir(100)", "r²SCAN+rVV10": -0.215, "PBEsol": -0.213, "RPBE": -0.093}, {"member": "an A step (with a square microfacet) of Ir(111)", "r²SCAN+rVV10": -0.768, "PBEsol": -0.782, "RPBE": -0.544}], "agreement": {"margin": 0.02, "all methods": {"on_each_member's_sign": {"agree": 3, "disagree": 0}, "on_each_pair's_order": {"agree": 3, "disagree": 0}}, "PBEsol against r²SCAN+rVV10": {"on_each_member's_sign": {"agree": 3, "disagree": 0}, "on_each_pair's_order": {"agree": 3, "disagree": 0}, "mean_difference": -0.012, "mean_absolute_difference_as_percent_of_the_mean_size": 2.6, "mean_absolute_difference_in_changes_between_members_as_percent_of_their_mean_size": 4.7}, "RPBE against r²SCAN+rVV10": {"on_each_member's_sign": {"agree": 3, "disagree": 0}, "on_each_pair's_order": {"agree": 3, "disagree": 0}, "mean_difference": 0.187, "mean_absolute_difference_as_percent_of_the_mean_size": 36.7, "mean_absolute_difference_in_changes_between_members_as_percent_of_their_mean_size": 18.4}}}, {"quantity": "adsorption energy at the step's foot, in eV", "methods_and_checks": ["Plane-wave PAW in the DFT code. Sites and paths were searched on a learned potential that was corrected to each member's first method, and were converged in every semilocal one, while any hybrid's values are single points. The steps lie only four to six rows apart, and wider terraces weren't tried. That, the slab's thinness and its k-mesh can each move a small value by a large part of itself. An adsorption energy is from the clean slab and the free atom, and is negative where the atom binds. Against 26 measured adsorption energies of metal atoms, nearly all on metals, r²SCAN+rVV10's median error is 26% (0.53 eV; always guessing the measured median gives 15%), and it binds too strongly in 21. That misses our mark of 10%."], "members": [{"member": "a B step (with a triangular microfacet) of Ir(111)", "note": "Its own record lists a doubt.", "r²SCAN+rVV10": -3.52, "PBEsol": -3.436, "RPBE": -2.396}, {"member": "a close-packed step of Ir(100)", "r²SCAN+rVV10": -3.746, "PBEsol": -3.637, "RPBE": -2.591}, {"member": "an A step (with a square microfacet) of Ir(111)", "r²SCAN+rVV10": -3.751, "PBEsol": -3.643, "RPBE": -2.606}], "agreement": {"margin": 0.02, "all methods": {"on_each_member's_sign": {"agree": 3, "disagree": 0}, "on_each_pair's_order": {"agree": 2, "disagree": 0, "too_close_to_tell": 1}}, "PBEsol against r²SCAN+rVV10": {"on_each_member's_sign": {"agree": 3, "disagree": 0}, "on_each_pair's_order": {"agree": 2, "disagree": 0, "too_close_to_tell": 1}, "mean_difference": 0.1, "mean_absolute_difference_as_percent_of_the_mean_size": 2.7, "mean_absolute_difference_in_changes_between_members_as_percent_of_their_mean_size": 10.8}, "RPBE against r²SCAN+rVV10": {"on_each_member's_sign": {"agree": 3, "disagree": 0}, "on_each_pair's_order": {"agree": 2, "disagree": 0, "too_close_to_tell": 1}, "mean_difference": 1.14, "mean_absolute_difference_as_percent_of_the_mean_size": 31.1, "mean_absolute_difference_in_changes_between_members_as_percent_of_their_mean_size": 13.4}}}]}